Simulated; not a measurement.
{"molecule": "Ir(C4H6)", "what": "The cross section and rate for the ionisation of (butadiene)iridium by electrons, with its polarisability, in the gas", "formula": "C4H6Ir", "ligands": {"C4H6": "butadiene"}, "about": "Each species is calculated as one molecule in vacuum, in its lowest form found. Molecules are chosen to fill series, and some have never been made.", "series": ["The ions of M(C4H6), in the gas", "The ions of IrL (L neutral), in the gas"], "method": {"structure": "The lowest form found of the neutral, a doublet, from starts that the learned potential OrbMol-v2 proposed. It was relaxed in ωB97X-D3(BJ), in PySCF.", "cross_section": "The binary-encounter-Bethe (BEB) model of Kim and Rudd (Phys. Rev. A 50, 3954), a formula with no fitted constant, on the binding and kinetic energies of Hartree–Fock orbitals from PySCF 2.15.1. Those are in def2-TZVP. The level with the largest share (95%) of the orbital that ωB97X-D3(BJ)'s ion lacks is moved to ωB97M-V's vertical ionisation energy, as is any that lies above that, and the others keep Hartree–Fock's energies, which are often too deep. The rates depend strongly on those levels, so they're rougher than the peak. It's the total over all the ions that a collision gives, but leaves out excitation followed by autoionisation. Orbitals of like energies are listed together. Atoms beyond Ne have that basis uncontracted, and SBKJC core potentials, after Huo and Kim (Chem. Phys. Lett. 319, 576). Ionisation from those cores is left out.", "on_G₀W₀'s_levels": "The same sum, on ωB97X-D3(BJ)'s orbitals in that basis, with their binding energies from PySCF's G₀W₀ (density-fitted, by analytic continuation), and with no level moved. Each estimates a band of the photoelectron spectrum, without spin–orbit coupling, though beyond about 20 eV a real band often breaks up into satellites. Levels that DFT puts deeper than 40 eV only keep DFT's energies, and are marked so. A level's make-up is Löwdin's, in the free atoms' orbitals. Each spin has levels of its own, which only roughly stand for the ion's multiplets.", "dipole_and_polarisability": "ωB97M-V without its VV10 term, in PySCF, with all electrons in x2c-TZVPPall and diffuse functions. The polarisability is the electronic part alone, from the dipole in small static fields."}, "checks_against_measurements": ["On 1 measured peak cross section of a transition metal's compound, BEB on Hartree–Fock's levels is off by 0.30 Å² (2.0%), but that is too few to judge. BEB on G₀W₀'s levels is off by 9.7%.", "The rates, and the cross sections away from the peak, aren't checked.", "On 23 measured first photoelectron bands of transition metals' compounds (mostly closed shells), G₀W₀ is off by a mean of 0.25 eV (2.6%) and at most 0.7 eV, which passes the limit of 5% that was set beforehand. Their deeper levels aren't checked.", "On 16 measured polarisabilities (of hydrides, halides, three metallocenes and OsO4), ωB97M-V is off by a mean of 0.31 Å³ (3.6%), which passes the limit of 6% that was set beforehand, as do its trends. It had no case like this one, so this counts as unchecked."], "vertical_ionisation_energy_eV": {"ωB97M-V": 6.37, "PBE0-D3(BJ)": 6.49, "r²SCAN-D4": 6.65, "B2GP-PLYP-D3(BJ)": 6.4, "CCSD(T)": 6.49}, "Hartree–Fock_orbitals_[binding_eV,kinetic_eV,electrons]": [[6.6, 22.1, 1, "moved to the ionisation energy"], [9.4, 54.5, 1], [9.7, 41.2, 1], [9.8, 54.2, 2], [10.4, 55.2, 2], [10.7, 56.0, 1], [11.2, 39.3, 1], [11.4, 47.4, 1], [11.6, 40.2, 1], [13.1, 30.0, 2], [14.8, 34.6, 2], [14.9, 30.0, 2], [15.3, 32.9, 2], [16.9, 29.7, 2], [19.0, 27.2, 2], [20.0, 34.3, 2], [24.0, 36.5, 2], [26.7, 39.2, 2], [30.5, 39.3, 2], [65.3, 60.0, 4], [66.5, 59.8, 2], [113.1, 45.6, 2], [306.1, 435.9, 8]], "BEB_cross_section_Å²": {"8 eV": 0.405, "10 eV": 0.931, "12 eV": 1.99, "15 eV": 3.89, "20 eV": 7.23, "30 eV": 11.9, "50 eV": 15.5, "70 eV": 16.1, "100 eV": 15.6, "200 eV": 12.3, "500 eV": 7.25, "1000 eV": 4.4}, "its_peak": {"eV": 71, "Å²": 16.1}, "BEB_rate_coefficient_for_Maxwellian_electrons_m³_per_s": {"kT = 2 eV": {"value": 1.3e-15, "with_the_methods'_highest_and_lowest_ionisation_energies": [1.1e-15, 1.3e-15]}, "kT = 3 eV": {"value": 6.5e-15, "with_the_methods'_highest_and_lowest_ionisation_energies": [6e-15, 6.5e-15]}, "kT = 5 eV": {"value": 3.1e-14, "with_the_methods'_highest_and_lowest_ionisation_energies": [2.9e-14, 3.1e-14]}, "kT = 10 eV": {"value": 1.3e-13, "with_the_methods'_highest_and_lowest_ionisation_energies": [1.3e-13, 1.3e-13]}}, "on_G₀W₀'s_levels": {"G₀W₀_levels_[binding_eV,kinetic_eV,electrons,make-up]": [[6.4, 27.1, 1, "47% Ir 6s, 30% C 2p"], [7.5, 53.4, 1, "88% Ir 5d"], [7.7, 54.9, 1, "91% Ir 5d"], [8.0, 53.8, 1, "85% Ir 5d"], [8.2, 54.9, 2, "88% Ir 5d"], [8.5, 55.5, 1, "89% Ir 5d"], [9.7, 41.7, 1, "47% Ir 5d, 46% C 2p"], [10.2, 45.4, 1, "59% Ir 5d, 36% C 2p"], [10.8, 40.8, 2, "60% C 2p, 30% Ir 5d"], [12.3, 30.9, 2, "74% C 2p"], [13.5, 34.6, 2, "78% C 2p"], [13.8, 30.5, 2, "57% C 2p, 34% H 1s"], [14.2, 34.1, 2, "64% C 2p, 24% H 1s"], [15.4, 29.6, 2, "69% C 2p, 20% H 1s"], [17.2, 27.3, 2, "62% C 2p, 25% H 1s"], [18.0, 35.3, 2, "36% C 2p, 33% H 1s"], [21.1, 37.4, 2, "40% C 2s, 30% C 2p"], [23.1, 40.3, 2, "55% C 2s, 20% C 2p"], [26.0, 39.9, 2, "65% C 2s"], [58.4, 60.5, 5, "99% Ir 5p", "DFT's"], [59.2, 60.1, 1, "98% Ir 5p", "DFT's"], [101.7, 46.7, 2, "97% Ir 5s", "DFT's"], [280.2, 435.5, 8, "99% C 1s", "DFT's"]], "BEB_cross_section_Å²": {"8 eV": 0.424, "10 eV": 1.72, "12 eV": 3.27, "15 eV": 5.78, "20 eV": 9.81, "30 eV": 15.1, "50 eV": 18.9, "70 eV": 19.4, "100 eV": 18.5, "200 eV": 14.4, "500 eV": 8.39, "1000 eV": 5.07}, "its_peak": {"eV": 67, "Å²": 19.4}, "BEB_rate_coefficient_for_Maxwellian_electrons_m³_per_s": {"kT = 2 eV": 2e-15, "kT = 3 eV": 9.7e-15, "kT = 5 eV": 4.3e-14, "kT = 10 eV": 1.7e-13}, "agreement": "Its first level, at 6.37 eV, is 1% above ωB97M-V's vertical ionisation energy without its spin–orbit shift. Its peak is 20% above that on Hartree–Fock's levels, and its rate at kT = 3 eV is 48% above theirs."}, "in_ωB97M-V": {"dipole_moment_D": 1.77, "mean_polarisability_Å³": 14.4}, "atoms_in_ωB97X-D3(BJ)_Å": "Ir 0.000 0.000 0.000; C -1.924 -0.370 0.509; C -1.263 -0.195 1.802; C -0.091 -0.916 2.008; C 0.357 -1.773 0.909; H -2.662 0.390 0.257; H -2.243 -1.366 0.205; H -1.515 0.621 2.472; H 0.558 -0.659 2.838; H -0.303 -2.559 0.546; H 1.393 -2.103 0.969", "run_times": ["ωB97X-D3(BJ) relaxations of a neutral species, with its vibrations, and its single points in four functionals and with spin–orbit coupling, and its ions at that structure, its Hartree–Fock orbitals and its dipole in small fields, in PySCF (11 atoms): 962 s on 8 vCPUs (Intel Xeon).", "ωB97X-D3(BJ) single points of a neutral and its cation, with the neutral's Hartree–Fock orbitals and G0W0 levels, in PySCF (11 atoms): 58 s on 4 vCPUs (AMD EPYC)."]}